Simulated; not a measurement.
{"formula": "RbHfF5", "space_group": "Cmce", "property": "band gap under pressure", "method": {"name": "r²SCAN, from cells of slightly less and more volume with the shape and atoms relaxed, at 0 K", "program": "dft", "known_error": "In our tests of r²SCAN on nine mostly stiff crystals without moments, the gap's dE/d ln V was on average 1.0 eV from the measured one and its dE/dP 7 meV per GPa, though a soft crystal's error per GPa can be many times that."}, "notes": ["The slopes leave out spin–orbit coupling, which can change them.", "The remaining notes are on the crystal's structure and ground state.", "The gap of a halide in r²SCAN is typically 25 to 35% too narrow, by our tests."], "caution": "Some of these results are doubtful; see the notes after them.", "values": {"gap_slope_with_pressure_meV_per_GPa": null, "gap_slope_with_log_volume_eV": null, "least_direct_gap_slope_with_log_volume_eV": null, "hydrostatic_bulk_modulus_GPa": null}, "structure": {"cell": {"a": 13.326, "b": 7.921, "c": 7.917}, "sites": [["Rb", "8d", 0.2033, 0, 0], ["Hf", "8f", 0, 0.1621, 0.3385], ["F", "8d", 0.4121, 0, 0], ["F", "8f", 0, 0.063, 0.7907], ["F", "8f", 0, 0.2096, 0.0643], ["F", "16g", 0.1443, 0.2142, 0.2895]], "relaxed_in": "r²SCAN", "starting_structure": "a measured one from the Crystallography Open Database"}, "ground_state": {"method": "r²SCAN", "program": "dft", "energy_above_hull_meV_per_atom": 0, "band_gap_eV": 7.53, "band_gap_with_spin_orbit_eV": 7.5, "magnetic_order": "none"}, "notes_on_the_results": {"notes": ["Under pressure the cell has a strain that costs next to nothing, so no slope is given.", "Its elastic constants didn't settle whether the structure is mechanically stable, and these results are for it with its symmetry kept.", "The remaining notes are on the crystal's structure and ground state.", "The crystal's relaxation began in space group P2_1/c with 28 atoms in the primitive cell, and ended within 0.03 Å of the higher symmetry of space group Cmce."]}, "run_times": {"this_property": ["r²SCAN relaxation in a fixed cell, 5 runs (28 atoms, 90 k-points): from 30 s (1 step) to 77 s (5 steps) on 16 vCPUs (Intel Xeon), summing to 4.9 min."]}}